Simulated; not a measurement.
{"property": "capture of carriers at a defect's level", "host": "monoclinic HfO₂", "formula": "HfO2", "space_group": "P2_1/c", "defect": "Al on a site of Hf next to a vacancy of O", "symbol": "Al_Hf–v_O", "level": "(-1/-2)", "lies_on": "site 1 of O's 2 kinds (4 Hf at a mean 2.20 Å in the crystal)", "series": ["Capture at the levels of Al_Hf–v_O in monoclinic HfO₂", "Capture at the (-1/-2) level of Al_Hf in monoclinic HfO₂, alone and with a neighbouring defect", "Capture at the (-1/-2) level of v_O in monoclinic HfO₂, alone and with a neighbouring defect"], "method": "Every value is calculated by DFT, and not measured, in our plane-wave PAW DFT code. Each is under its method's name: the screened hybrid HSE06; DD-r²SCAN, which is r²SCAN with a share of 1/ε∞ = 0.22 of unscreened exact exchange; the middle-range hybrid HISS; or plain r²SCAN, whose gap is too narrow. The cell has 144 sites, on r²SCAN's lattice, with one mean-value k-point and smooth cutoffs centred on 510 eV (HSE06 and HISS) and 540 eV (DD-r²SCAN and r²SCAN). Each charge's start came from a search of many sites, shapes and spins in r²SCAN and HSE06, on an earlier build. HSE06 relaxed those starts. To find two states that a downhill path joins, one charge's structure is then given the other charge and relaxed. Each method relaxed both states at those spins, and followed each along the line through the minima, with closed shells kept unpolarised. Lower electronic states were searched for at both minima's structures, and not at the other points. The points take a looser SCF tolerance than the default, which moved a test's energy by under 0.2 meV. Where the carrier leaves its orbital on the defect, the difference of the two curves is extended as a straight line. Levels have Kumagai and Oba's correction (Phys. Rev. B 89, 195205), and count from that method's own band edges. The ions beyond the cell are added, as a second vibration that a point charge displaces, to the relaxation energies, Huang–Rhys factors, light, barriers and cross-sections. Cross-sections follow Alkauskas, Yan and Van de Walle (Phys. Rev. B 90, 075202), on each method's anharmonic curves. All take HSE06's electron–phonon coupling with the bands within 26 meV of the edge, uncorrected for the cell's charge, and a point charge's Sommerfeld factor at HSE06's harmonic mean mass. That analysis is by our own code. There is no spin–orbit coupling, dispersion term, vibrational entropy or narrowing of the gap by vibrations.", "lab_check": {"result": "This kind missed most of the marks that were set before it was compared with measurements. Only its levels passed. The figures are HSE06's, mostly for Si, Ge and GaN, and no gate oxide or silicon nitride was checked.", "levels": "Passed in HSE06 and DD-r²SCAN, and missed in the other two. 55 of 57 were found, and missed by 0.13 eV on average (10% of the gap), and by up to 0.67. DD-r²SCAN's missed by 0.13, HISS's by 0.18 and r²SCAN's by 0.28. Differences within a host missed by 0.14 eV, which is 90% of their mean size, though those over 0.2 eV had the right sign in 93% of pairs. The only three in oxides (Ga₂O₃ and ZnO) were all about 0.4 eV too shallow (34 to 71% of their depth). HSE06's gaps of GaN and AlN are 8% too narrow, and the other hybrids' 5 to 16% too wide. Oxides' gaps may be further off.", "relaxation_energies": "Missed. 20 were too large by 0.17 eV on average (53% of the measured mean), as an offset and not a factor, and the other hybrids' were larger still. In GaN about 0.07 eV of that comes from how the measured ones are defined. Changes within a host were good to 28%, and those over 0.1 eV had the right sign in 96% of pairs. Ten phonon energies were 37% too low, largely as they leave out the ions beyond the cell.", "light": "Missed. All 16 energies were too low, by 0.45 eV on average (17%; DD-r²SCAN's missed by 12% and HISS's by 11%) and by up to 1.3 in ZnO, though changes over 0.2 eV within a host all had the right sign. Ten widths in GaN were within 11% on average, but their order was unreliable.", "cross_sections": "Missed badly. 30 of 44 got a value. The 16 that release under three times their relaxation energy were off by a median factor of 10, and by up to 10⁵. The other 14 were off by a median factor of about 6,000, and by up to 10¹⁰ or more, nearly all too low, as were all 7 at attractive centres.", "barriers": "Missed. The cross-sections' own had a value for only 11, which missed by 0.02 eV on average, or as much as their size. Of the 16 classical barriers on the curves, 8 were under 0.1 eV, and the rest were 0.12 to 2.3 eV. So a high barrier or a small cross-section here doesn't show that the real capture is slow."}, "known_error": "A random sample, of 69 levels of 25 defects, was repeated in HSE06 in a cell about twice as large, at one k-point. In gaps over 2 eV the levels moved by 0.3% of the gap on average, the relaxation energies by 1.5% of their mean and the barriers by 5% of theirs. In narrower gaps those were 1.3%, 7% and 27%, the last mostly in a few cases. Cross-sections typically moved under twofold, but at worst by over 10⁵ (in Ge). By the later, fuller set of those repeats, about one in nine distances between the minima, and one in seven Huang–Rhys factors, moved by 10% or more. Searching 26 crossings in all coordinates changed their barriers by about 20% of their mean, and lowered 5 by over 0.1 eV. In a small cell, VASP's HSE06 repeated 172 sums of the two relaxation energies to 0.3% of their mean in the wider gaps, and to 0.5% in the narrower. In one more it ended in another electronic state, and was 55% higher. A barrier that rests on an extended curve is rough. Searching 61 defects again, with three times the random moves, found a lower state at 7 of their 183 stable charges (4%).", "definitions": "Q is the mass-weighted distance along the straight line from the higher charge's minimum (x = 0) to the lower's (x = 1). A charge's relaxation energy is its energy at the other's structure above its own minimum. Its phonon energy is from the cell's curvature along Q about that minimum, and its Huang–Rhys factor counts the phonons in its relaxation. A barrier on the curves is the least classical energy at which the two states meet, with the carrier at its band's edge. Tunnelling or a crossing off the line can make a real activation energy far lower, and a repulsive centre's field adds to it. Marcus's is (released − λ)²/4λ, for the mean relaxation energy λ, where the two are within twofold. A capture is inverted if it releases more than the final charge's relaxation energy. Light's energies are vertical ones, between the level and that band's edge. They're given where they lie in the gap and both charges keep the carrier on the defect, and don't show that it glows. A width is at half height, for a Gaussian. It takes one vibration along the line for all those in the cell, and so is narrower than they would give wherever soft and stiff ones both take part. A cross-section is for direct capture by many phonons alone, into one final structure, and is the coefficient over √(3kT/m), with the density-of-states mass. It leaves out capture through excited or hydrogen-like states, other vibrations, Auger capture and light, so a real one can be far larger. The carrier is taken to be in its band, though many oxides trap holes by themselves. A host's atom between the sites, with an empty site beside it, has sometimes just swung aside by about 1 Å, with its bonds whole. A small v is a vacancy.", "notes_with_values_in_HSE06_unless_they_name_another_method": ["In this host HSE06 traps a hole with no defect, about 0.11 eV from its band's edge. So a defect binds one only by as much as its level is deeper than that.", "Some of these results are doubtful; see the notes after them."], "band_gap_eV": {"HSE06": 5.72, "DD-r²SCAN": 6.58, "HISS": 6.58, "r²SCAN": 4.59}, "level_above_valence_band_eV": {"HSE06": 5.61, "DD-r²SCAN": 6.11, "HISS": 6.37, "r²SCAN": 4.74}, "distance_between_the_minima_u½Å": {"HSE06": 2.35, "DD-r²SCAN": 2.46, "HISS": 2.46, "r²SCAN": 2.16}, "longest_move_of_an_atom_Å": {"HSE06": 0.17, "DD-r²SCAN": 0.18, "HISS": 0.17, "r²SCAN": 0.15}, "part_of_each_relaxation_energy_from_ions_beyond_the_cell_eV": 0.28, "states": [{"charge": -1, "net_spin_μB": 0, "structure_in_HSE06": "One Al lies on a 7-fold site of Hf, with 5 O at 1.86 to 2.05 Å. A 4-fold site of O is empty, 2.28 Å from the Al.", "relaxation_energy_eV": {"HSE06": 0.87, "DD-r²SCAN": 0.93, "HISS": 0.95, "r²SCAN": 0.77}, "phonon_energy_meV": {"HSE06": 29, "DD-r²SCAN": 29, "HISS": 30, "r²SCAN": 29}, "Huang_Rhys_factor": {"HSE06": 24.0, "DD-r²SCAN": 25.0, "HISS": 26.0, "r²SCAN": 20.0}}, {"charge": -2, "net_spin_μB": 1, "structure_in_HSE06": "One Al lies on a 7-fold site of Hf, with 5 O at 1.85 to 2.09 Å. A 4-fold site of O is empty, 2.26 Å from the Al.", "relaxation_is_a_rough_one_from_an_extended_curve_in": "HSE06, DD-r²SCAN, HISS and r²SCAN", "relaxation_energy_eV": {"HSE06": 0.68, "DD-r²SCAN": 0.76, "HISS": 0.77, "r²SCAN": 0.6}, "phonon_energy_meV": {"HSE06": 28, "DD-r²SCAN": 28, "HISS": 29, "r²SCAN": 26}, "Huang_Rhys_factor": {"HSE06": 18.0, "DD-r²SCAN": 20.0, "HISS": 20.0, "r²SCAN": 15.0}}], "electron_capture": {"reaction": "Al_Hf–v_O(-1) + e⁻ → Al_Hf–v_O(-2)", "centre": "repulsive", "energy_released_eV": {"HSE06": 0.11, "DD-r²SCAN": 0.47, "HISS": 0.21, "r²SCAN": -0.15}, "barrier_rests_on_an_extended_curve_in": "DD-r²SCAN", "barrier_on_the_curves_eV": {"DD-r²SCAN": 0.03}, "Marcus's_barrier_eV": {"HSE06": 0.14, "DD-r²SCAN": 0.04, "HISS": 0.12, "r²SCAN": 0.26}, "absorbed_light_that_frees_the_carrier_eV": {"HSE06": 0.98, "DD-r²SCAN": 1.4, "HISS": 1.15, "r²SCAN": 0.62}, "direct_multiphonon_cross_section_at_300_K_cm²": {"HSE06": 6.4e-19, "DD-r²SCAN": 5.7e-17, "HISS": 1.7e-18, "r²SCAN": 3.7e-21}, "its_range_among_the_hybrids_in_decades": 1.9, "in_HSE06": {"coupling_eV_per_u½Å": 0.032, "coupling_taken_at": "Al_Hf–v_O(-2)", "Sommerfeld_factor_at_300_K": 0.009, "coefficient_at_300_K_cm³_per_s": 6e-12, "cross_section_cm²": {"150 K": 1.3e-20, "450 K": 3.9e-18}, "its_activation_energy_near_300_K_eV": 0.13}}, "hole_capture": {"reaction": "Al_Hf–v_O(-2) + h⁺ → Al_Hf–v_O(-1)", "centre": "attractive", "energy_released_eV": {"HSE06": 5.61, "DD-r²SCAN": 6.11, "HISS": 6.37, "r²SCAN": 4.74}, "barrier_on_the_curves_eV": {"HSE06": "over 2.5", "DD-r²SCAN": "over 2.5", "HISS": "over 2.5", "r²SCAN": "over 2.5"}, "Marcus's_barrier_eV": {"HSE06": "over 2.5", "DD-r²SCAN": "over 2.5", "HISS": "over 2.5", "r²SCAN": "over 2.5"}, "emitted_light_eV": {"HSE06": 4.74, "DD-r²SCAN": 5.18, "HISS": 5.42, "r²SCAN": 3.97}, "its_width_at_0_K_eV": {"HSE06": 0.49, "DD-r²SCAN": 0.5, "HISS": 0.5, "r²SCAN": 0.47}, "doubts_on_the_cross_section": "In HSE06 the capture releases over three times its relaxation energy, where one vibration gives far too little, and other routes usually take over. An attractive centre often captures much faster through its hydrogen-like states.", "direct_multiphonon_cross_section_at_300_K_cm²": {"HSE06": "under 1e-24", "DD-r²SCAN": "under 1e-24", "HISS": "under 1e-24", "r²SCAN": "under 1e-24"}, "in_HSE06": {"coupling_eV_per_u½Å": 0.011, "coupling_taken_at": "Al_Hf–v_O(-2)", "Sommerfeld_factor_at_300_K": 30.0}}, "agreement_between_methods": {"the_level_lies": {"in the gap's upper half": "HSE06, DD-r²SCAN and HISS", "outside the gap": "r²SCAN"}, "the_lower_barrier_on_the_curves_is": {"the electron's": "HSE06, DD-r²SCAN, HISS and r²SCAN"}, "the_electron's_capture_is": {"not inverted": "HSE06, DD-r²SCAN, HISS and r²SCAN"}, "the_hole's_capture_is": {"inverted": "HSE06, DD-r²SCAN, HISS and r²SCAN"}, "range_of_λ_among_the_hybrids_as_percent_of_its_mean": 10}, "atoms_in_HSE06": {"orbital_that_takes_the_carrier": "By Löwdin's projections at x = 0.5 and one k-point, which can make like atoms differ, it has 29% on Hf2 (mostly d), 19% on Hf3 (mostly d), 10% on Hf1 (mostly d) and 9% on Hf4 (mostly d), and 7% on the half of the atoms that is furthest from the defect.", "bonds_and_near_distances_that_change_most_Å_from_-1_to_-2": ["Hf2–Hf3 3.467 → 3.310", "Hf5–O6 2.288 → 2.138", "Hf2–Al1 3.971 → 3.870", "O13–Hf2 2.165 → 2.243", "Hf3–Al1 3.482 → 3.407", "Hf3–O12 2.115 → 2.172", "Hf2–O6 2.190 → 2.243", "Hf4–O14 2.249 → 2.298", "Hf3–O11 2.162 → 2.211"], "shortest_distances_between_a_vacancy's_neighbours_Å": ["Hf–Hf 3.29 → 3.23 (3.41 in the perfect crystal)", "Hf–Hf 3.37 → 3.29 (3.44 in the perfect crystal)", "Hf–Hf 3.47 → 3.31 (3.56 in the perfect crystal)", "Hf–Al 3.48 → 3.41 (3.44 in the perfect crystal)", "Hf–Al 3.48 → 3.48 (3.46 in the perfect crystal)", "Hf–Al 3.97 → 3.87 (4.02 in the perfect crystal)"], "columns": "atom | place at x = 0, in Å from the defect's middle | move to x = 1, in Å | moments at x = 0 and 1, in μB | Bader charges likewise", "nearest_atoms": ["Al1 | 0.64 0.78 -0.55 | 0.01 -0.04 0.00 | 0.00 0.02 | 2.55 2.53", "O1 | 2.12 -0.31 -0.36 | 0.04 0.01 -0.02 | 0.00 0.01 | -1.47 -1.47", "O2 | 1.53 2.18 -1.38 | -0.01 -0.01 0.00 | 0.00 0.00 | -1.48 -1.48", "O3 | 1.21 1.41 1.19 | 0.00 -0.01 -0.01 | 0.00 0.00 | -1.45 -1.45", "O4 | -0.19 -0.51 -1.88 | 0.03 0.03 -0.04 | 0.00 0.02 | -1.52 -1.53", "O5 | -1.00 1.76 0.22 | -0.01 0.01 0.01 | 0.00 0.00 | -1.51 -1.50", "Hf1 | -2.15 0.32 1.49 | -0.01 -0.02 -0.01 | 0.00 0.06 | 2.13 2.08", "Hf2 | -0.02 -2.25 1.95 | -0.04 0.04 -0.07 | 0.00 0.28 | 2.43 2.22", "Hf3 | -1.72 -1.74 -1.03 | 0.06 0.00 0.05 | 0.00 0.22 | 2.51 2.33", "O6 | -1.08 -3.25 0.32 | -0.12 -0.12 0.03 | 0.00 0.05 | -1.43 -1.46", "O7 | -2.95 -0.31 -0.36 | 0.01 0.01 -0.01 | 0.00 0.01 | -1.37 -1.37", "O8 | -1.06 -0.68 3.14 | 0.00 0.00 -0.01 | 0.00 0.01 | -1.43 -1.42", "O9 | -0.82 1.98 -2.47 | -0.01 0.01 -0.01 | 0.00 0.00 | -1.37 -1.37", "O10 | 1.63 -2.90 -1.38 | 0.07 -0.04 -0.06 | 0.00 0.02 | -1.36 -1.37", "Hf4 | 0.46 -4.39 -0.65 | -0.02 0.06 0.02 | 0.00 0.11 | 2.77 2.70", "O11 | -2.49 -1.13 -2.96 | 0.01 0.00 0.02 | 0.00 0.00 | -1.37 -1.37", "O12 | -3.47 -2.88 -1.36 | 0.01 -0.01 0.01 | 0.00 0.00 | -1.36 -1.36", "O13 | 0.74 -2.90 3.87 | 0.01 -0.01 -0.02 | 0.00 0.01 | -1.36 -1.36", "Hf5 | -2.21 -4.84 1.52 | 0.00 0.00 0.01 | 0.00 0.02 | 2.76 2.76", "O14 | -0.65 -5.95 0.55 | -0.01 -0.03 0.00 | 0.00 0.00 | -1.41 -1.41"]}, "curves_in_HSE06": {"columns": "x | Q in u½Å | the cell's energy in eV above its own minimum, of Al_Hf–v_O(-1) | of Al_Hf–v_O(-2). Brackets mark a point that the curve leaves out, as one charge's electrons are changing their state there or before it, and a dash one that wasn't obtained.", "points": ["-2.21 | -5.21 | 2.594 | –", "-1.61 | -3.79 | 1.394 | –", "-1.04 | -2.46 | 0.594 | –", "-0.49 | -1.16 | 0.136 | (0.516)", "0.00 | 0.00 | 0.000 | (0.344)", "0.25 | 0.59 | 0.036 | 0.236", "0.50 | 1.18 | 0.144 | 0.115", "0.75 | 1.77 | 0.327 | 0.031", "1.00 | 2.35 | 0.587 | 0.000", "1.54 | 3.63 | 1.428 | 0.165", "2.02 | 4.75 | 2.505 | 0.621", "2.50 | 5.88 | 3.929 | 1.418", "2.98 | 7.02 | 5.760 | 2.618"]}, "host_crystal": {"primitive_cell_Å": ["5.1136 0.0000 -0.0068", "0.0000 5.1816 0.0000", "-0.8647 0.0000 5.2237"], "supercell_matrix": [[-1, 2, -1], [1, 2, 1], [2, -1, -1]], "nearest_image_Å": 12.4, "means_over_directions_in_r²SCAN": {"optical_permittivity": 4.55, "static_permittivity": 17.6, "mean_longitudinal_optical_phonon_meV": 83}, "masses_of_one_band_and_valley_in_HSE06": {"electron": {"density_of_states": 1.6, "harmonic_mean": 1.3}, "hole": {"density_of_states": 3.1, "harmonic_mean": 2.7}}}, "notes_on_the_results": {"notes_with_values_in_HSE06_unless_they_name_another_method": ["In the search for starts this pair at -2 lay above its separated parts at every Fermi level, so there it isn't bound, and would last only while they can't move.", "In r²SCAN the level lies outside the gap, so one of the two charges would give up its carrier to a band."]}, "run_times": ["HSE06 relaxation and search for lower electronic states in our DFT code, 3 runs (143 atoms): 34 to 46 s each on one H100.", "HSE06 in our DFT code: both charges' relaxations, the points of both curves, and the searches for lower electronic states (143 atoms): 214 s on one H100.", "HSE06 relaxation of the perfect supercell, and band edges in the primitive cell, in our DFT code (144 atoms): 19 s on one H200.", "HSE06 electron–phonon couplings with the band edges in our DFT code (143 atoms): 116 s on one H100.", "DD-r²SCAN in our DFT code: both charges' relaxations, the points of both curves, and the searches for lower electronic states (143 atoms): 294 s on one H100.", "DD-r²SCAN relaxation of the perfect supercell, and band edges in the primitive cell, in our DFT code (144 atoms): 17 s on one H200.", "HISS in our DFT code: both charges' relaxations, the points of both curves, and the searches for lower electronic states (143 atoms): 296 s on one H100.", "HISS relaxation of the perfect supercell, and band edges in the primitive cell, in our DFT code (144 atoms): 49 s on one H200.", "r²SCAN in our DFT code: both charges' relaxations, the points of both curves, and the searches for lower electronic states (143 atoms): 1,528 s on 32 vCPUs (Intel Xeon 6975P-C).", "r²SCAN relaxation of the perfect supercell, and band edges in the primitive cell, in our DFT code (144 atoms): 20 s on 32 vCPUs (AMD EPYC)."]}